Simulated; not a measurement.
{"series": "Loss of a proton from Co(III) with 1 × 1-hydroxyethane-1,1-diphosphonate, at a net charge of q", "what_changes": "the net charge q, by protons", "about": "These values are gathered from the members' own records, and the series may have further members that aren't given here. A pair of members is compared in the methods that have both. The methods disagree on it if two put it in opposite orders, each by more than any stated margin, and it's otherwise too close to tell if one is within that margin. Signs are counted likewise. A percentage is null where the mean size is within the margin. Agreement between methods doesn't show that they're right.", "quantities": [{"quantity": "pKa, with 12 outer waters", "methods_and_checks": ["Single points in def2-TZVPD and SMD water, with any CCSD(T) in a local approximation (DLPNO) and near its basis limit, on B3LYP-D4's structures and vibrations of the lowest forms that a learned potential proposed, at 25 °C. Any CCSD(T) has ωB97M-V's outer waters. All methods share their arrangements, which scatter by about 6 kJ/mol a solute, so small differences between members may be chance. Against 183 pKa values of complexes and oxoacids that were measured, or follow from measured constants, ωB97M-V's values with 12 outer waters were 1.6 powers of ten off on average (26% of their mean size), with a mean error of −0.3. The other methods' average misses were: PBE0-D3(BJ) 2.2, r²SCAN-D4 2.6, CCSD(T) 2.1 (on 81). Between like-charged cases that differ only in the ion or the ligand, the 1548 changes were off by 55% of their measured mean size, and 90% of the 1221 of a power of ten or more had the right sign. Within one oxidation state, the 563 changes were off by 80% of their measured mean size, and 85% of the 362 of a power of ten or more had the right sign. The check of ωB97M-V, whose marks were 2 powers of ten, 50% and 85%, was missed. "], "members": [{"member": "q = +2", "note": "[Co(C₂H₇O₇P₂)(H₂O)₄]²⁺ ⇌ [Co(C₂H₆O₇P₂)(H₂O)₄]⁺ + H⁺. Its record lists a doubt.", "ωB97M-V": -0.4, "PBE0-D3(BJ)": -1.4, "r²SCAN-D4": -1.5}, {"member": "q = +1", "note": "[Co(C₂H₆O₇P₂)(H₂O)₄]⁺ ⇌ [Co(C₂H₅O₇P₂)(H₂O)₃] + H₂O + H⁺. For a cluster of [Co(C₂H₅O₇P₂)(H₂O)₃]: Its C₂H₅O₇P₂ has a spin population of 1.1 in ωB97M-V, and so is largely a radical. The centre's oxidation state is only formal. Its record lists a doubt.", "ωB97M-V": 1.7, "PBE0-D3(BJ)": -5.1, "r²SCAN-D4": 2.7}, {"member": "q = 0", "note": "[Co(C₂H₅O₇P₂)(H₂O)₃] ⇌ [Co(C₂H₄O₇P₂)(H₂O)₃]⁻ + H⁺. For a cluster of [Co(C₂H₅O₇P₂)(H₂O)₃]: Its C₂H₅O₇P₂ has a spin population of 1.1 in ωB97M-V, and so is largely a radical. The centre's oxidation state is only formal. For a cluster of [Co(C₂H₄O₇P₂)(H₂O)₃]⁻: Its C₂H₄O₇P₂ has a spin population of 1.1 in ωB97M-V, and so is largely a radical. The centre's oxidation state is only formal. Its record lists a doubt.", "ωB97M-V": 0.0, "PBE0-D3(BJ)": -0.5, "r²SCAN-D4": 1.5}], "agreement": {"margin": 0.5, "all methods": {"on_each_member's_sign": {"agree": 0, "disagree": 1, "too_close_to_tell": 2}, "on_each_pair's_order": {"agree": 0, "disagree": 2, "too_close_to_tell": 1}}, "PBE0-D3(BJ) against ωB97M-V": {"on_each_member's_sign": {"agree": 0, "disagree": 1, "too_close_to_tell": 2}, "on_each_pair's_order": {"agree": 0, "disagree": 2, "too_close_to_tell": 1}, "mean_difference": -2.77, "mean_absolute_difference_as_percent_of_the_mean_size": 395.2, "mean_absolute_difference_in_changes_between_members_as_percent_of_their_mean_size": 300.0}, "r²SCAN-D4 against ωB97M-V": {"on_each_member's_sign": {"agree": 1, "disagree": 0, "too_close_to_tell": 2}, "on_each_pair's_order": {"agree": 2, "disagree": 0, "too_close_to_tell": 1}, "mean_difference": 0.467, "mean_absolute_difference_as_percent_of_the_mean_size": 171.4, "mean_absolute_difference_in_changes_between_members_as_percent_of_their_mean_size": 123.8}}}, {"quantity": "pKa, with no outer waters", "methods_and_checks": ["Single points in def2-TZVPD and SMD water, with any CCSD(T) in a local approximation (DLPNO) and near its basis limit, on B3LYP-D4's structures and vibrations of the lowest forms that a learned potential proposed, at 25 °C. Each species' form was chosen by ωB97M-V, allowing for outer waters, and so needn't be its lowest without them, or in another method. Against 184 pKa values of complexes and oxoacids that were measured, or follow from measured constants, ωB97M-V's values with no outer waters were 3.7 powers of ten off on average (61% of their mean size), with a mean error of −1.6. The other methods' average misses were: PBE0-D3(BJ) 3.7, r²SCAN-D4 3.6, LC-ωPBE-D3(BJ) 3.8, CCSD(T) 4.3 (on 98). Between like-charged cases that differ only in the ion or the ligand, the 1583 changes were off by 91% of their measured mean size, and 87% of the 1256 of a power of ten or more had the right sign. Within one oxidation state, the 564 changes were off by 118% of their measured mean size, and 85% of the 363 of a power of ten or more had the right sign. The check of ωB97M-V, whose marks were 2 powers of ten, 50% and 85%, was missed. "], "members": [{"member": "q = +2", "note": "[Co(C₂H₇O₇P₂)(H₂O)₄]²⁺ ⇌ [Co(C₂H₆O₇P₂)(H₂O)₄]⁺ + H⁺. Its record lists a doubt.", "ωB97M-V": -9.4, "PBE0-D3(BJ)": -7.4, "r²SCAN-D4": -9.0, "LC-ωPBE-D3(BJ)": -7.0}, {"member": "q = +1", "note": "[Co(C₂H₆O₇P₂)(H₂O)₄]⁺ ⇌ [Co(C₂H₅O₇P₂)(H₂O)₃] + H₂O + H⁺. For [Co(C₂H₅O₇P₂)(H₂O)₃]: Its C₂H₅O₇P₂ has a spin population of 1.1 in ωB97M-V, and so is largely a radical. The centre's oxidation state is only formal. Its record lists a doubt.", "ωB97M-V": -4.9, "PBE0-D3(BJ)": -7.4, "r²SCAN-D4": 0.8, "LC-ωPBE-D3(BJ)": -2.2}, {"member": "q = 0", "note": "[Co(C₂H₅O₇P₂)(H₂O)₃] ⇌ [Co(C₂H₄O₇P₂)(H₂O)₃]⁻ + H⁺. For [Co(C₂H₅O₇P₂)(H₂O)₃]: Its C₂H₅O₇P₂ has a spin population of 1.1 in ωB97M-V, and so is largely a radical. The centre's oxidation state is only formal. For [Co(C₂H₄O₇P₂)(H₂O)₃]⁻: Its C₂H₄O₇P₂ has a spin population of 1.1 in ωB97M-V, and so is largely a radical. The centre's oxidation state is only formal. Its record lists a doubt.", "ωB97M-V": -0.4, "PBE0-D3(BJ)": 2.6, "r²SCAN-D4": 2.3, "LC-ωPBE-D3(BJ)": 2.4}], "agreement": {"margin": 0.5, "all methods": {"on_each_member's_sign": {"agree": 1, "disagree": 1, "too_close_to_tell": 1}, "on_each_pair's_order": {"agree": 2, "disagree": 0, "too_close_to_tell": 1}}, "PBE0-D3(BJ) against ωB97M-V": {"on_each_member's_sign": {"agree": 2, "disagree": 0, "too_close_to_tell": 1}, "on_each_pair's_order": {"agree": 2, "disagree": 0, "too_close_to_tell": 1}, "mean_difference": 0.833, "mean_absolute_difference_as_percent_of_the_mean_size": 51.0, "mean_absolute_difference_in_changes_between_members_as_percent_of_their_mean_size": 61.1}, "r²SCAN-D4 against ωB97M-V": {"on_each_member's_sign": {"agree": 1, "disagree": 1, "too_close_to_tell": 1}, "on_each_pair's_order": {"agree": 3, "disagree": 0}, "mean_difference": 2.93, "mean_absolute_difference_as_percent_of_the_mean_size": 59.9, "mean_absolute_difference_in_changes_between_members_as_percent_of_their_mean_size": 58.9}, "LC-ωPBE-D3(BJ) against ωB97M-V": {"on_each_member's_sign": {"agree": 2, "disagree": 0, "too_close_to_tell": 1}, "on_each_pair's_order": {"agree": 3, "disagree": 0}, "mean_difference": 2.63, "mean_absolute_difference_as_percent_of_the_mean_size": 53.7, "mean_absolute_difference_in_changes_between_members_as_percent_of_their_mean_size": 4.4}}}]}